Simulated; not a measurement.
{"formula": "Sn3AsTeSe", "space_group": "P2_1/m", "property": "plasma frequency and Fermi velocity", "method": {"name": "r²SCAN+rVV10", "program": "The DFT code and BoltzTraP2 26.3.1", "known_error": "In our tests on 28 metals, its plasma frequencies missed the measured ones by 13% in the median and were mostly too high, most of all in the magnets Fe and FeSn, at 1.7 and 2.6 times the measured."}, "notes": ["BoltzTraP2 interpolated the bands from 1270 irreducible k-points. The sums over the Fermi surface are at 300 K, without spin–orbit coupling. The plasma frequency is Drude's, unscreened. All electrons are taken to have one mean free path λ, which isn't calculated. Correlations that make electrons heavier are left out."], "values": {"plasma_frequency_eV": 3.06, "rms_fermi_velocity_1e5_m_per_s": 5.35, "resistivity_times_mean_free_path_1e-16_ohm_m2": 31.2, "lowest_plasma_frequency_eV": 2.16, "highest_plasma_frequency_eV": 4.11, "resistivity_times_mean_free_path_along_best_axis_1e-16_ohm_m2": 19.2, "resistivity_times_mean_free_path_along_worst_axis_1e-16_ohm_m2": 52.1}, "structure": {"cell": {"a": 7.269, "b": 4.118, "c": 11.346, "beta": 101.87}, "sites": [["Sn", "2e", 0.0364, 0.25, 0.1427], ["Sn", "2e", 0.2546, 0.25, 0.5059], ["Sn", "2e", 0.5447, 0.25, 0.1501], ["As", "2e", 0.2314, 0.25, 0.9468], ["Te", "2e", 0.6533, 0.25, 0.7108], ["Se", "2e", 0.8735, 0.25, 0.3645]], "relaxed_in": "r²SCAN+rVV10", "starting_structure": "a calculated one from the Alexandria database"}, "ground_state": {"method": "r²SCAN+rVV10", "program": "dft", "energy_above_hull_meV_per_atom": 77, "magnetic_order": "none"}, "notes_on_the_results": {"notes": ["The plasma frequency is 4.11 eV at 5° from a, 2.55 along b and 2.16 at 5° from the normal to the ab plane, with a root mean square of 3.06. On their own k-mesh, these sums have 0.35 states per eV and atom at the Fermi level.", "The resistivity times λ is 19.2 × 10⁻¹⁶ Ω m² at 4° from a, 40.1 along b and 52.1 at 4° from the normal to the ab plane, with a harmonic mean of 31.2."]}, "run_times": {"this_property": ["r²SCAN+rVV10 single point with band energies, 7 runs (12 atoms, 144 k-points): from 12 s (bands at 182 k-points) to 51 s (bands at 462 k-points) on 16 vCPUs, summing to 3.5 min.", "BoltzTraP2, band interpolation and Boltzmann transport, 4 runs (12 atoms): from 3 s (3 bands, 75 irreducible k-points) to 7 s (5 bands, 1,270 irreducible k-points) on 4 vCPUs (Intel Xeon), summing to 17 s.", "Together these used 57 vCPU-minutes."]}}